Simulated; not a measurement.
{"formula": "Cu4Au4Al3", "space_group": "I4/mmm", "property": "Mössbauer parameters", "of": {"nucleus": "197Au"}, "method": {"name": "r²SCAN", "program": "dft", "known_error": "Those of linear gold(I) were 11 to 38% too small, and those of square-planar gold(III) up to 1.9 mm/s off, most of all where the measured one is near zero."}, "notes": ["Spin–orbit coupling is left out, which can move the gradients at and beside Au. In our tests it moved some heavy elements' by next to nothing, and Bi's in Bi₂Se₃ by over half.", "The line was fitted to shifts from −1.47 to +2.45 mm/s, so one outside that range may be further off."], "structure": {"cell": {"a": 3.217, "c": 30.595}, "sites": [["Cu", "4e", 0, 0, 0.0942], ["Cu", "4e", 0, 0, 0.2688], ["Au", "4e", 0, 0, 0.1817], ["Au", "4e", 0, 0, 0.4525], ["Al", "2a", 0, 0, 0], ["Al", "4e", 0, 0, 0.3636]], "relaxed_in": "r²SCAN", "starting_structure": "a calculated one from the Alexandria database"}, "values": {"sites": {"Au1": {"isomer_shift_mm_per_s": null, "quadrupole_splitting_mm_per_s": -2.57, "Vzz_1e21_V_per_m2": -24.3, "asymmetry": 0.0, "Vzz_axis": "along c (towards a neighbouring Cu)"}, "Au2": {"isomer_shift_mm_per_s": null, "quadrupole_splitting_mm_per_s": -1.44, "Vzz_1e21_V_per_m2": -13.6, "asymmetry": 0.0, "Vzz_axis": "along c (along its bonds to Al and Au)"}}}, "ground_state": {"method": "r²SCAN", "program": "dft", "energy_above_hull_meV_per_atom": 31, "magnetic_order": "none"}, "notes_on_the_results": {"notes": ["The parameters are for atoms at rest. Velocities are for the γ ray of 77.3 keV. The splitting has the sign of eQVzz, for the ground level's tabulated quadrupole moment Q of +547 mb (Stone, IAEA, INDC(NDS)-0833, 2021). A site's number counts its element's sites in the structure's order.", "At Au1 the isomer shift comes out as +3.28 mm/s.", "At Au2 the isomer shift comes out as +2.83 mm/s.", "By Löwdin's projections in the DFT code, Au1's d orbitals hold 9.64 electrons, and dxy + dx²−y² − (dxz + dyz)/2 − dz² is 0.00, with z along the axis of Vzz; Au2's d orbitals hold 9.63 electrons, and dxy + dx²−y² − (dxz + dyz)/2 − dz² is +0.03, with z along the axis of Vzz. These counts move charge from anions to cations, so they compare only between sites with like neighbours, and to about 0.03 electron. A positive imbalance makes Vzz more positive, but uneven p orbitals, which aren't counted, often outweigh it.", "The isomer shift is against a source in Pt, from the density at the nucleus by a straight line that is fitted to the measured shifts of 12 sites. It misses those by nearly a fifth of their range, so the shift isn't given as a value.", "The remaining notes are on the crystal's structure and ground state.", "The crystal's relaxation began in space group Immm with 11 atoms in the primitive cell, and ended within 0.03 Å of the higher symmetry of space group I4/mmm."]}, "run_times": {"this_property": ["r²SCAN single point with electric field gradients (11 atoms, 1,323 k-points): 36 s on 4 vCPUs (Intel Xeon).", "r²SCAN single point with electric field gradients on a coarser k-mesh as a check (11 atoms, 576 k-points): 50 s on 4 vCPUs (Intel Xeon).", "r²SCAN single point (11 atoms, 576 k-points): 46 s on 4 vCPUs (AMD EPYC).", "Together these used 8.8 vCPU-minutes."]}}